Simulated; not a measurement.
{"formula": "YNi2Al3", "space_group": "P6/mmm", "property": "surface energy and work function", "of": {"face": "(1 1 -2 0)", "terminations": ["half a plane of Al, with Al at 0.49 Å beneath it as cut", "half a plane of Al, with Y3Ni2Al at 1.33 Å beneath it as cut"]}, "method": {"name": "r²SCAN on a slab", "program": "dft", "known_error": "In our r²SCAN tests, work functions were 0.2 eV too low on average and up to 0.7 (37 faces of 16 crystals), and five elements' mean surface energies within 21% of measurement; compounds' are untested."}, "notes": ["The slab has no spin, so any moment that Ni would take up at the face is left out.", "The surface stress is rough: in our test on one face of a metal, it went from 0.8 to 1.9 N/m with the mesh and the thickness.", "The cut leaves half of one plane on each side, and a face that ends in a whole plane can have very different values.", "The slab's two sides differ, so its energy and stress are their means, and any pair of numbers is in the order of the terminations.", "The slab is bare and stoichiometric. A learned potential (PET-OMat) chose its cut and starting positions, from which r²SCAN relaxed it, with its middle held. A reconstruction may have been missed, and no other thickness was tried."], "values": {"mean_surface_energy_J_per_m2": 1.77, "work_function_eV": [4.48, 3.91], "mean_tensile_surface_stress_averaged_over_directions_N_per_m": 1.7, "outer_atoms_move_out_from_slab_middle_A": [{"Al": -0.15}, {"Al": -0.13}]}, "structure": {"cell": {"a": 8.975, "c": 4.047}, "sites": [["Y", "1a", 0, 0, 0], ["Y", "2d", "1/3", "2/3", 0.5], ["Ni", "6l", 0.1809, 0.3618, 0], ["Al", "3f", 0.5, 0, 0], ["Al", "6k", 0.2971, 0, 0.5]], "relaxed_in": "r²SCAN", "starting_structure": "a calculated one from the Materials Project", "slab": {"atoms": 108, "thickness_A": 13.5, "surface_cell": {"a": 8.09, "b": 15.54, "gamma": 90.0}}}, "ground_state": {"method": "r²SCAN", "program": "dft", "energy_above_hull_meV_per_atom": 0, "magnetic_order": "none"}, "notes_on_the_results": {"notes": ["The cut breaks 22.3 Y–Al (3.17 to 3.35 Å), 12.7 Ni–Al (2.47 to 2.49 Å), 9.5 Al–Al (2.67 to 2.72 Å), 9.5 Y–Ni (2.81 to 3.12 Å) and 3.2 Ni–Ni (2.81 Å) bonds per nm², for the two new faces together.", "Another cut of this face gives 1.77 J/m², as the mean of its two sides."]}, "run_times": {"this_property": ["The learned potential PET-OMat, first guess at the structure, which DFT may not use (18 atoms): 10 s on 4 vCPUs (AMD EPYC).", "The learned potential PET-OMat, screening and relaxations of candidate slabs, 4 runs (at most 112 atoms): from 28 s (1 face) to 2.6 min (9 faces) on 16 vCPUs, summing to 6.3 min.", "r²SCAN relaxation in a fixed cell, 5 runs (cell with vacuum): from 26 s (54 atoms, 25 k-points, 5 steps) to 2.5 min (108 atoms, 15 k-points, 5 steps) on 16 vCPUs (AMD EPYC), summing to 6.0 min.", "r²SCAN single point, 10 runs: from 12 s (18 atoms, 833 k-points) to 3.6 min (108 atoms, 28 k-points, cell with vacuum) on 16 vCPUs (AMD EPYC), summing to 12 min.", "Together these used 6.4 vCPU-hours.", "These runs were for 5 cuts of its faces together."]}}